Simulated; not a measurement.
{"subject": "Diffusion of Cu along the Σ7 (321)[-111] symmetric tilt boundary of Mo (bcc)", "series": ["Solutes and the host's own atoms diffusing along the Σ7 (321)[-111] symmetric tilt boundary of Mo (bcc), in which the moving element changes", "Diffusion of Cu along grain boundaries of Mo (bcc), in which the boundary changes", "Diffusion of Cu along the Σ7 (321)[-111] symmetric tilt boundary of metals, in which the host changes"], "method": "Plane-wave PAW r²SCAN, at a cutoff of 450 eV, with no spin–orbit coupling, zero-point energy, tunnelling or entropy. The periodic cell has 150 sites and one defect, 9.3 Å from its images. Its size is fixed, as are the atoms at its second boundary, 12.9 Å away. The perfect crystal's cell has 128 sites, and meshes that are about as dense. A learned potential proposed the defect's forms and the hops between them, some of several atoms at once, within about 4.5 Å of the boundary. An optimiser of ours then relaxed on r²SCAN's forces the forms that might be lowest, and the forms and saddles of the lowest routes, aiming at 0.03 eV/Å, on 4 k-points and with a Gaussian smearing of 0.25 eV. Those runs had no spin. It passed by those of the host's hops that the potential, corrected by the case's DFT results, put about 0.3 eV or more under their route's top. Hops in which atoms pass from site to site in a ring round the cell were left out. Each relaxed hop was traced from end to end, in steps that move no atom by more than about 1 Å, so a short one may have no points but its ends and its top. No frequencies were calculated. Each energy is a single point on 26 k-points, with a search for lower electronic states, extrapolated from a smearing of 0.15 eV. There the program solves a few k-points and interpolates to the rest, and the search's trials take a coarser mesh. The other methods are such single points on r²SCAN's deciding structures, on 26 k-points, scaled to their own volume of Mo: PBEsol (360 eV, lengths × 0.9932) and RPBE (360 eV, lengths × 1.008). Lengths, charges and moments are r²SCAN's. A route is a chain of hops that carries Cu on without end, at least partly along the named direction, and its migration barrier is its highest point over that defect's lowest form. A guest and its vacancy or extra atom travel together, within about half the cell's width, so routes on which they part are left out. Each activation energy counts from the lowest state in its own cell, so where the boundary binds the mover it can have a higher one than the crystal and still carry more. An activation energy adds the cost of forming that defect from the lowest state of Cu in the same cell, with the host's atoms taken from or given to the perfect crystal.", "known_errors": "In random cases without a gap, a second search, twice as hard and on another potential, changed the easiest direction's value by 0.03 eV on average (2% of the mean value), and by over 0.1 eV in 4 of 32, and the other direction's by 0.02 eV on average (1% of the mean value), and by over 0.1 eV in 3 of 32. In tests, mostly of metals' grain boundaries, a new search in a cell of about twice the area changed the easiest direction's value by 0.15 eV on average (8% of the mean value), and by over 0.1 eV in 7 of 12, and the other direction's by 0.13 eV on average (6% of the mean value), and by over 0.1 eV in 3 of 11. One ordered boundary or interface at 0 K isn't a real one, which is more disordered and has many routes.", "lab_check": "This sort missed its lab check, of activation energies in metals. Differences between guests in one metal were off by 0.41 eV, or 148% of their measured size. Differences between metals' self-diffusion were off by 0.50 eV, or 54% of their measured size. Most guests' measurements are of the triple product, which includes segregation, and were compared with the route's top over the guest in the perfect crystal. The median of three of our higher-energy boundaries stood for a polycrystal. Each was taken in its easiest direction, though a real polycrystal needs the harder ones too.", "clean_boundary": {"method": "r²SCAN", "crystal": "bcc", "sigma": 7, "disorientation_deg": 38.21, "energy_J_m2": 1.988, "excess_volume_A": 0.24, "work_of_separation_J_m2": 4.53, "roomiest_hole_radius_A": 2.08, "roomiest_hole_radius_in_the_bulk_A": 1.76, "repeat_in_coincidence_cells": 1, "found_by": "A search of 2,444 trials on interatomic potentials, ranked by the learned PET-MAD, varied the grains' slide, the boundary's number of atoms and its repeat, at the crystal's composition. r²SCAN relaxed the lowest candidates, and this is the lowest of those that ended soundly, or the simplest that ties with it."}, "in_the_perfect_crystal": [{"defect": "Cu on a site", "searched": {"PET-MAD": {"starts": 5, "forms": 1}, "r²SCAN": {"forms": 1}}, "forms": [{"form": "A", "Cu": {"neighbours_A": {"Mo": [2.74, 2.74, 2.75, 2.75, 2.75, 2.75, 2.75, 2.75, 3.1, 3.1, 3.1, 3.1, 3.1, 3.1]}, "next_atom_beyond_those_A": 4.45, "Voronoi_volume_A3": 15.7, "from_the_nearest_Mo_site_A": 0.0, "Bader_charge_e": -0.36}, "over_the_lowest_form_eV": {"r²SCAN": 0.0}}], "lowest_form_over_the_lowest_state_of_Cu_here_eV": {"r²SCAN": 0.0, "PBEsol": 0.0, "RPBE": 0.0}}, {"defect": "Cu in place of Mo, with one Mo vacancy", "searched": {"PET-MAD": {"starts": 25, "forms": 7, "paths": 16}, "r²SCAN": {"forms": 2, "paths": 2, "further_tops_looked_at": 1}}, "forms": [{"form": "A", "Cu": {"neighbours_A": {"Mo": [2.71, 2.71, 2.71, 2.76, 2.76, 2.76, 2.85, 3.02, 3.02, 3.02, 3.17, 3.17, 3.17]}, "next_atom_beyond_those_A": 4.34, "Voronoi_volume_A3": 17.2, "from_the_nearest_Mo_site_A": 0.11, "Bader_charge_e": -0.36}, "emptiest_Mo_site_before_it_was_emptied": {"neighbours_A": {"Mo": [2.73, 2.73, 2.73, 2.73, 2.73, 2.73, 2.73, 2.73, 3.15, 3.15, 3.15, 3.15, 3.15, 3.15]}, "next_atom_beyond_those_A": 4.46, "Voronoi_volume_A3": 15.6}, "nearest_atom_to_that_site_now_A": 2.61, "Cu_to_that_A": 2.61, "over_the_lowest_form_eV": {"r²SCAN": 0.0}}, {"form": "B", "Cu": {"neighbours_A": {"Mo": [2.73, 2.73, 2.73, 2.73, 2.74, 2.74, 2.74, 2.75, 3.09, 3.09, 3.09, 3.09, 3.11]}, "next_atom_beyond_those_A": 4.43, "Voronoi_volume_A3": 15.9, "from_the_nearest_Mo_site_A": 0.0, "Bader_charge_e": -0.45}, "emptiest_Mo_site_before_it_was_emptied": {"neighbours_A": {"Mo": [2.73, 2.73, 2.73, 2.73, 2.73, 2.73, 2.73, 2.73, 3.15, 3.15, 3.15, 3.15, 3.15, 3.15]}, "next_atom_beyond_those_A": 4.46, "Voronoi_volume_A3": 15.6}, "nearest_atom_to_that_site_now_A": 2.71, "Cu_to_that_A": 3.15, "over_the_lowest_form_eV": {"r²SCAN": 0.34}}], "lowest_form_over_the_lowest_state_of_Cu_here_eV": {"r²SCAN": 2.88, "PBEsol": 2.83, "RPBE": 2.59}, "main_hops": [{"hop": 1, "between_forms": ["A", "A"], "atoms_that_move_A": [["Cu", 2.5]], "Cu_at_the_top": {"neighbours_A": {"Mo": [2.63, 2.63, 2.63, 2.63, 2.63, 2.63]}, "next_atom_beyond_those_A": 3.38, "Voronoi_volume_A3": 19.0, "Bader_charge_e": -0.28}, "top_over_its_two_ends_eV": {"r²SCAN": [0.58, 0.58]}, "top_over_the_lowest_form_eV": {"r²SCAN": 0.58}}, {"hop": 2, "between_forms": ["A", "B"], "atoms_that_move_A": [["Mo", 2.65]], "Mo_at_the_top": {"neighbours_A": {"Mo": [2.6, 2.61, 2.71, 2.71, 2.71], "Cu": [2.65]}, "next_atom_beyond_those_A": 3.18, "Voronoi_volume_A3": 19.1, "Bader_charge_e": 0.17}, "top_over_its_two_ends_eV": {"r²SCAN": [1.35, 1.01]}, "top_over_the_lowest_form_eV": {"r²SCAN": 1.35}}], "lowest_route_in_any_direction": {"hops_in_a_repeat": 5, "repeat_A": 2.74, "highest_hop": 2, "migration_barrier_eV": {"r²SCAN": 1.35, "PBEsol": 1.23, "RPBE": 1.21}}}, {"defect": "Cu as an interstitial, or on a site beside an interstitial Mo atom", "searched": {"PET-MAD": {"starts": 68, "forms": 6, "paths": 140}, "r²SCAN": {"forms": 2, "paths": 15, "further_tops_looked_at": 6}}, "forms": [{"form": "A", "Cu": {"neighbours_A": {"Mo": [2.21, 2.22, 2.22, 2.22, 2.8, 2.82, 2.82, 2.83]}, "next_atom_beyond_those_A": 3.63, "Voronoi_volume_A3": 12.6, "from_the_nearest_Mo_site_A": 1.75, "Bader_charge_e": -0.69}, "over_the_lowest_form_eV": {"r²SCAN": 0.0}}], "lowest_form_over_the_lowest_state_of_Cu_here_eV": {"r²SCAN": 5.48, "PBEsol": 5.53, "RPBE": 5.32}, "main_hops": [{"hop": 1, "between_forms": ["A", "A"], "atoms_that_move_A": [["Cu", 4.04]], "Cu_at_the_top": {"neighbours_A": {"Mo": [2.17, 2.19, 2.23, 2.43, 2.43, 2.74]}, "next_atom_beyond_those_A": 3.13, "Voronoi_volume_A3": 12.7, "Bader_charge_e": -0.72}, "top_over_its_two_ends_eV": {"r²SCAN": [0.13, 0.13]}, "top_over_the_lowest_form_eV": {"r²SCAN": 0.13}}], "lowest_route_in_any_direction": {"hops_in_a_repeat": 2, "repeat_A": 6.3, "highest_hop": 1, "migration_barrier_eV": {"r²SCAN": 0.13, "PBEsol": 0.13, "RPBE": 0.13}}}], "at_the_boundary": [{"defect": "Cu on a site", "searched": {"PET-MAD": {"starts": 26, "forms": 10}, "r²SCAN": {"forms": 1}}, "forms": [{"form": "A", "Cu": {"height_A": 0.58, "neighbours_A": {"Mo": [2.51, 2.54, 2.62, 2.7, 2.72, 2.72, 2.74, 2.85, 2.93, 2.98, 3.03, 3.1]}, "next_atom_beyond_those_A": 3.95, "Voronoi_volume_A3": 14.9, "from_the_nearest_Mo_site_A": 0.07, "Bader_charge_e": -0.55}, "over_the_lowest_form_eV": {"r²SCAN": 0.0}}], "lowest_form_over_the_lowest_state_of_Cu_here_eV": {"r²SCAN": 0.0, "PBEsol": 0.0, "RPBE": 0.0}}, {"defect": "Cu in place of Mo, with one Mo vacancy", "searched": {"PET-MAD": {"starts": 292, "forms": 311, "paths": 736}, "r²SCAN": {"forms": 39, "paths": 29, "further_tops_looked_at": 60}}, "forms": [{"form": "A", "Cu": {"height_A": 0.61, "neighbours_A": {"Mo": [2.47, 2.49, 2.55, 2.68, 2.72, 2.72, 2.73, 2.8, 2.95, 3.03, 3.04]}, "next_atom_beyond_those_A": 4.0, "Voronoi_volume_A3": 14.8, "from_the_nearest_Mo_site_A": 0.15, "Bader_charge_e": -0.62}, "emptiest_Mo_site_before_it_was_emptied": {"height_A": 0.54, "neighbours_A": {"Mo": [2.5, 2.57, 2.64, 2.73, 2.73, 2.73, 2.77, 2.94, 3.05, 3.05, 3.09, 3.14]}, "next_atom_beyond_those_A": 3.86, "Voronoi_volume_A3": 15.5}, "nearest_atom_to_that_site_now_A": 2.11, "Cu_to_that_A": 2.72, "over_the_lowest_form_eV": {"r²SCAN": 0.0}}, {"form": "B", "Cu": {"height_A": 0.59, "neighbours_A": {"Mo": [2.44, 2.48, 2.58, 2.67, 2.68, 2.72, 2.87, 2.88, 2.95, 2.99, 3.01]}, "next_atom_beyond_those_A": 3.98, "Voronoi_volume_A3": 15.2, "from_the_nearest_Mo_site_A": 0.13, "Bader_charge_e": -0.61}, "emptiest_Mo_site_before_it_was_emptied": {"height_A": 0.54, "neighbours_A": {"Mo": [2.5, 2.57, 2.64, 2.73, 2.73, 2.73, 2.77, 2.94, 3.05, 3.05, 3.09, 3.14]}, "next_atom_beyond_those_A": 3.86, "Voronoi_volume_A3": 15.5}, "nearest_atom_to_that_site_now_A": 2.24, "Cu_to_that_A": 2.73, "over_the_lowest_form_eV": {"r²SCAN": 0.18}}, {"form": "C", "Cu": {"height_A": 0.61, "neighbours_A": {"Mo": [2.44, 2.5, 2.55, 2.66, 2.66, 2.76, 2.78, 2.84, 2.94, 2.94, 3.01]}, "next_atom_beyond_those_A": 3.94, "Voronoi_volume_A3": 14.6, "from_the_nearest_Mo_site_A": 0.14, "Bader_charge_e": -0.65}, "emptiest_Mo_site_before_it_was_emptied": {"height_A": 1.78, "neighbours_A": {"Mo": [2.5, 2.59, 2.65, 2.7, 2.73, 2.73, 2.76, 2.94, 3.05, 3.05, 3.1, 3.24]}, "next_atom_beyond_those_A": 3.7, "Voronoi_volume_A3": 15.7}, "nearest_atom_to_that_site_now_A": 2.0, "Cu_to_that_A": 3.06, "over_the_lowest_form_eV": {"r²SCAN": 0.42}}, {"form": "D", "Cu": {"height_A": 0.56, "neighbours_A": {"Mo": [2.52, 2.55, 2.57, 2.7, 2.75, 2.77, 2.8, 2.91, 2.93, 3.02, 3.13]}, "next_atom_beyond_those_A": 4.04, "Voronoi_volume_A3": 16.2, "from_the_nearest_Mo_site_A": 0.2, "Bader_charge_e": -0.55}, "emptiest_Mo_site_before_it_was_emptied": {"height_A": 0.75, "neighbours_A": {"Mo": [2.69, 2.73, 2.73, 2.76, 2.76, 2.77, 2.79, 2.81, 3.14, 3.14, 3.14, 3.21, 3.24]}, "next_atom_beyond_those_A": 3.9, "Voronoi_volume_A3": 16.4}, "nearest_atom_to_that_site_now_A": 2.52, "Cu_to_that_A": 2.61, "over_the_lowest_form_eV": {"r²SCAN": 1.23}}, {"form": "E", "Cu": {"height_A": 3.83, "neighbours_A": {"Mo": [2.61, 2.62, 2.65, 2.66, 2.71, 2.72, 2.77, 2.86, 2.88, 3.09, 3.15, 3.23]}, "next_atom_beyond_those_A": 3.59, "Voronoi_volume_A3": 15.7, "from_the_nearest_Mo_site_A": 0.34, "Bader_charge_e": -0.46}, "emptiest_Mo_site_before_it_was_emptied": {"height_A": 2.9, "neighbours_A": {"Mo": [2.57, 2.66, 2.68, 2.73, 2.73, 2.73, 2.79, 2.92, 3.05, 3.1, 3.11, 3.15, 3.2, 3.34]}, "next_atom_beyond_those_A": 4.34, "Voronoi_volume_A3": 15.5}, "nearest_atom_to_that_site_now_A": 1.93, "Cu_to_that_A": 4.6, "over_the_lowest_form_eV": {"r²SCAN": 1.78}}, {"form": "F", "Cu": {"height_A": 3.98, "neighbours_A": {"Mo": [2.51, 2.54, 2.54, 2.6, 2.64, 2.8, 2.84, 2.92, 2.99, 3.02]}, "next_atom_beyond_those_A": 3.52, "Voronoi_volume_A3": 15.9, "from_the_nearest_Mo_site_A": 0.37, "Bader_charge_e": -0.56}, "emptiest_Mo_site_before_it_was_emptied": {"height_A": 3.64, "neighbours_A": {"Mo": [2.66, 2.66, 2.73, 2.73, 2.75, 2.75, 2.76, 2.89, 3.09, 3.1, 3.16, 3.16, 3.18, 3.25]}, "next_atom_beyond_those_A": 4.26, "Voronoi_volume_A3": 15.8}, "nearest_atom_to_that_site_now_A": 2.04, "Cu_to_that_A": 2.89, "host_atoms_well_off_their_sites": 3, "over_the_lowest_form_eV": {"r²SCAN": 2.02}}, {"form": "G", "Cu": {"height_A": 3.53, "neighbours_A": {"Mo": [2.67, 2.73, 2.73, 2.75, 2.81, 2.82, 2.85, 3.0, 3.11, 3.18, 3.23, 3.35]}, "next_atom_beyond_those_A": 3.6, "Voronoi_volume_A3": 18.6, "from_the_nearest_Mo_site_A": 0.12, "Bader_charge_e": -0.36}, "emptiest_Mo_site_before_it_was_emptied": {"height_A": 2.04, "neighbours_A": {"Mo": [2.64, 2.66, 2.7, 2.72, 2.73, 2.73, 2.79, 2.81, 3.05, 3.09, 3.14, 3.18, 3.2]}, "next_atom_beyond_those_A": 3.9, "Voronoi_volume_A3": 15.7}, "nearest_atom_to_that_site_now_A": 2.29, "Cu_to_that_A": 2.65, "over_the_lowest_form_eV": {"r²SCAN": 2.05}}, {"form": "H", "Cu": {"height_A": 2.09, "neighbours_A": {"Mo": [2.65, 2.79, 2.81, 2.82, 2.82, 2.84, 2.85, 3.03, 3.07, 3.08, 3.11]}, "next_atom_beyond_those_A": 3.65, "Voronoi_volume_A3": 19.0, "from_the_nearest_Mo_site_A": 0.54, "Bader_charge_e": -0.34}, "emptiest_Mo_site_before_it_was_emptied": {"height_A": 3.64, "neighbours_A": {"Mo": [2.66, 2.66, 2.73, 2.73, 2.75, 2.75, 2.76, 2.89, 3.09, 3.1, 3.16, 3.16, 3.18, 3.25]}, "next_atom_beyond_those_A": 4.26, "Voronoi_volume_A3": 15.8}, "nearest_atom_to_that_site_now_A": 2.23, "Cu_to_that_A": 2.23, "over_the_lowest_form_eV": {"r²SCAN": 2.12}}], "lowest_form_over_the_lowest_state_of_Cu_here_eV": {"r²SCAN": 1.23, "PBEsol": 1.23, "RPBE": 1.17}, "main_hops": [{"hop": 1, "between_forms": ["A", "B"], "atoms_that_move_A": [["Cu", 2.71]], "Cu_at_the_top": {"height_A": 0.6, "neighbours_A": {"Mo": [2.37, 2.42, 2.52, 2.59, 2.62]}, "next_atom_beyond_those_A": 3.01, "Voronoi_volume_A3": 16.9, "Bader_charge_e": -0.5}, "top_over_its_two_ends_eV": {"r²SCAN": [1.2, 1.02]}, "top_over_the_lowest_form_eV": {"r²SCAN": 1.2}}, {"hop": 2, "between_forms": ["D", "one that isn't listed"], "atoms_that_move_A": [["Mo", 2.69]], "Mo_at_the_top": {"height_A": 0.56, "neighbours_A": {"Mo": [2.6, 2.65, 2.77, 2.8, 2.92, 2.94, 3.06, 3.22], "Cu": [2.65]}, "next_atom_beyond_those_A": 3.41, "Voronoi_volume_A3": 18.9, "Bader_charge_e": 0.08}, "top_over_the_lowest_form_eV": {"r²SCAN": 1.75}}, {"hop": 3, "between_forms": ["D", "C"], "atoms_that_move_A": [["Mo", 2.67]], "Mo_at_the_top": {"height_A": 1.34, "neighbours_A": {"Mo": [2.48, 2.6, 2.63, 2.64, 2.76], "Cu": [2.6]}, "next_atom_beyond_those_A": 3.13, "Voronoi_volume_A3": 18.2, "Bader_charge_e": 0.07}, "top_over_its_two_ends_eV": {"r²SCAN": [0.63, 1.44]}, "top_over_the_lowest_form_eV": {"r²SCAN": 1.86}}, {"hop": 4, "between_forms": ["G", "H"], "atoms_that_move_A": [["Cu", 2.2]], "Cu_at_the_top": {"height_A": 2.54, "neighbours_A": {"Mo": [2.61, 2.62, 2.79, 2.82, 2.92, 2.93, 2.98]}, "next_atom_beyond_those_A": 3.35, "Voronoi_volume_A3": 20.1, "Bader_charge_e": -0.3}, "top_over_its_two_ends_eV": {"r²SCAN": [0.3, 0.23]}, "top_over_the_lowest_form_eV": {"r²SCAN": 2.35}}, {"hop": 5, "between_forms": ["E", "F"], "atoms_that_move_A": [["Mo", 2.42]], "Mo_at_the_top": {"height_A": 2.88, "neighbours_A": {"Mo": [2.53, 2.53, 2.67, 2.72, 2.85, 2.91, 2.98, 3.03]}, "next_atom_beyond_those_A": 3.37, "Voronoi_volume_A3": 18.6, "Bader_charge_e": 0.05}, "top_over_its_two_ends_eV": {"r²SCAN": [0.71, 0.48]}, "top_over_the_lowest_form_eV": {"r²SCAN": 2.5}}], "lowest_route_along_[-111]": {"hops_in_a_repeat": 5, "repeat_A": {"[-111]": 2.73, "[1-45]": 0.0}, "highest_hop": 3, "migration_barrier_eV": {"r²SCAN": 1.86, "PBEsol": 1.79, "RPBE": 1.64}}, "lowest_route_along_[1-45]": {"highest_hop": 5, "migration_barrier_eV": {"r²SCAN": 2.5, "PBEsol": 2.46, "RPBE": 2.23}}}, {"defect": "Cu as an interstitial, or on a site beside an interstitial Mo atom", "searched": {"PET-MAD": {"starts": 225, "forms": 56, "paths": 780}, "r²SCAN": {"forms": 9, "paths": 11, "further_tops_looked_at": 20}}, "forms": [{"form": "A", "Cu": {"height_A": 0.62, "neighbours_A": {"Mo": [2.28, 2.42, 2.44, 2.49, 2.6, 2.64, 2.7, 2.86]}, "next_atom_beyond_those_A": 3.14, "Voronoi_volume_A3": 14.0, "from_the_nearest_Mo_site_A": 1.7, "Bader_charge_e": -0.68}, "over_the_lowest_form_eV": {"r²SCAN": 0.0}}, {"form": "B", "Cu": {"height_A": 0.71, "neighbours_A": {"Mo": [2.64, 2.66, 2.67, 2.74, 2.8, 2.88, 2.88, 2.89, 2.92, 3.07, 3.15, 3.2]}, "next_atom_beyond_those_A": 3.35, "Voronoi_volume_A3": 16.4, "from_the_nearest_Mo_site_A": 0.21, "Bader_charge_e": -0.36}, "Mo_atom_farthest_off_a_site": {"height_A": 0.67, "neighbours_A": {"Mo": [2.3, 2.41, 2.55, 2.55, 2.8, 2.9], "Cu": [2.64]}, "next_atom_beyond_those_A": 3.04, "Voronoi_volume_A3": 14.9, "from_the_nearest_Mo_site_A": 1.66}, "Cu_to_that_A": 2.64, "host_atoms_well_off_their_sites": 1, "over_the_lowest_form_eV": {"r²SCAN": 1.32}}, {"form": "C", "Cu": {"height_A": 0.21, "neighbours_A": {"Mo": [2.26, 2.35, 2.35, 2.36, 2.52, 2.63, 2.72, 2.72]}, "next_atom_beyond_those_A": 3.36, "Voronoi_volume_A3": 12.7, "from_the_nearest_Mo_site_A": 1.55, "Bader_charge_e": -0.74}, "over_the_lowest_form_eV": {"r²SCAN": 2.61}}], "lowest_form_over_the_lowest_state_of_Cu_here_eV": {"r²SCAN": 0.87, "PBEsol": 0.91, "RPBE": 0.86}, "main_hops": [{"hop": 1, "between_forms": ["A", "A"], "atoms_that_move_A": [["Cu", 2.73]], "Cu_at_the_top": {"height_A": 0.59, "neighbours_A": {"Mo": [2.29, 2.35, 2.49, 2.51, 2.54, 2.61]}, "next_atom_beyond_those_A": 2.95, "Voronoi_volume_A3": 14.4, "Bader_charge_e": -0.63}, "top_over_its_two_ends_eV": {"r²SCAN": [0.4, 0.4]}, "top_over_the_lowest_form_eV": {"r²SCAN": 0.4}}, {"hop": 2, "between_forms": ["B", "C"], "atoms_that_move_A": [["Mo", 1.88], ["Cu", 1.37]], "Cu_at_the_top": {"height_A": 0.0, "neighbours_A": {"Mo": [2.32, 2.41, 2.43, 2.43, 2.58, 2.69, 2.75, 2.77]}, "next_atom_beyond_those_A": 3.4, "Voronoi_volume_A3": 14.0, "Bader_charge_e": -0.63}, "top_over_its_two_ends_eV": {"r²SCAN": [1.52, 0.24]}, "top_over_the_lowest_form_eV": {"r²SCAN": 2.84}}, {"hop": 3, "between_forms": ["A", "one that isn't listed"], "atoms_that_move_A": [["Cu", 3.6]], "Cu_at_the_top": {"height_A": 0.08, "neighbours_A": {"Mo": [2.21, 2.27, 2.47, 2.49, 2.52, 2.55]}, "next_atom_beyond_those_A": 3.01, "Voronoi_volume_A3": 13.6, "Bader_charge_e": -0.67}, "top_over_the_lowest_form_eV": {"r²SCAN": 2.88}}], "lowest_route_along_[-111]": {"hops_in_a_repeat": 1, "repeat_A": {"[-111]": 2.73, "[1-45]": 0.0}, "highest_hop": 1, "migration_barrier_eV": {"r²SCAN": 0.4, "PBEsol": 0.37, "RPBE": 0.34}}, "lowest_route_along_[1-45]": {"hops_in_a_repeat": 7, "repeat_A": {"[-111]": 0.91, "[1-45]": 6.81}, "highest_hop": 3, "migration_barrier_eV": {"r²SCAN": 2.88, "PBEsol": 2.96, "RPBE": 2.77}}}], "result": {"in the perfect crystal": {"carried_in_r²SCAN_by": "Cu in place of Mo, with one Mo vacancy", "activation_energy_eV": {"r²SCAN": 4.23, "PBEsol": 4.05, "RPBE": 3.81}}, "along [-111]": {"carried_in_r²SCAN_by": "Cu as an interstitial, or on a site beside an interstitial Mo atom", "activation_energy_eV": {"r²SCAN": 1.27, "PBEsol": 1.28, "RPBE": 1.2}}, "along [1-45]": {"carried_in_r²SCAN_by": "Cu in place of Mo, with one Mo vacancy", "activation_energy_eV": {"r²SCAN": 3.73, "PBEsol": 3.68, "RPBE": 3.4}}, "segregation_energy_eV_negative_if_bound": {"r²SCAN": -1.01, "PBEsol": -0.96, "RPBE": -0.86}, "easiest_top_over_the_lowest_state_in_the_perfect_crystal_eV": {"r²SCAN": 0.26, "PBEsol": 0.32, "RPBE": 0.34}, "easiest_direction_less_the_perfect_crystal_eV": {"r²SCAN": -2.96, "PBEsol": -2.78, "RPBE": -2.61}, "agreement": "The methods agree on the sign. In r²SCAN, PBEsol and RPBE the activation energy is lower along the boundary. They span 0.35 eV, or 12% of the largest.", "with_the_segregation_energy_counted": {"about": "That difference plus the segregation energy is the change in the activation energy of the flux of Cu, while it's dilute and in equilibrium with the perfect crystal. A strongly bound one soon fills its sites, and then gains less.", "easiest_direction_less_the_perfect_crystal_eV": {"r²SCAN": -3.98, "PBEsol": -3.74, "RPBE": -3.46}, "agreement": "The methods agree on the sign. In r²SCAN, PBEsol and RPBE that flux has a lower activation energy along the boundary. They span 0.52 eV, or 13% of the largest."}, "log10_rates": {"about": "The common logarithm of (kT/h) exp(−E/kT), per second, with that activation energy as E. The prefactor is assumed, and entropies and correlation are left out, so it may be off by a few powers of ten.", "at_100_C": {"easiest direction": {"r²SCAN": -4.3, "PBEsol": -4.4, "RPBE": -3.3, "spread": 1.1}, "perfect crystal": {"r²SCAN": -44.2, "PBEsol": -41.8, "RPBE": -38.6, "spread": 5.6}}, "at_400_C": {"easiest direction": {"r²SCAN": 3.6, "PBEsol": 3.6, "RPBE": 4.2, "spread": 0.6}, "perfect crystal": {"r²SCAN": -18.5, "PBEsol": -17.2, "RPBE": -15.4, "spread": 3.1}}}}, "structures": {"of": "Cu as an interstitial, or on a site beside an interstitial Mo atom, at the boundary, relaxed in r²SCAN", "cell_A": [[7.2764, 6.8065, 0.0], [-6.3669, 6.8065, 0.0], [0.0, 0.0, 25.7458]], "boundary_at_z_A": 12.87, "symbols": "Mo Mo Mo Mo Mo Mo Mo Mo Mo Mo Mo Mo Mo Mo Mo Mo Mo Mo Mo Mo Mo Mo Mo Mo Mo Mo Mo Mo Mo Mo Mo Mo Mo Mo Mo Mo Mo Mo Mo Mo Mo Mo Mo Mo Mo Mo Mo Mo Mo Mo Mo Mo Mo Mo Mo Mo Mo Mo Mo Mo Mo Mo Mo Mo Mo Mo Mo Mo Mo Mo Mo Mo Mo Mo Mo Mo Mo Mo Mo Mo Mo Mo Mo Mo Mo Mo Mo Mo Mo Mo Mo Mo Mo Mo Mo Mo Mo Mo Mo Mo Mo Mo Mo Mo Mo Mo Mo Mo Mo Mo Mo Mo Mo Mo Mo Mo Mo Mo Mo Mo Mo Mo Mo Mo Mo Mo Mo Mo Mo Mo Mo Mo Mo Mo Mo Mo Mo Mo Mo Mo Mo Mo Mo Mo Mo Mo Mo Mo Mo Mo Cu", "lowest_form_A": [[-1.8, 7.96, 0.54], [-2.78, 10.48, 0.94], [-3.6, 8.12, 23.96], [-3.68, 12.5, 25.0], [1.83, 1.16, 0.54], [0.86, 3.67, 0.94], [0.04, 1.31, 23.96], [-0.04, 5.7, 25.0], [0.92, 7.96, 0.54], [-0.05, 10.48, 0.94], [-0.87, 8.12, 23.96], [-0.95, 12.5, 25.0], [3.65, 7.96, 0.54], [2.68, 10.48, 0.94], [1.86, 8.12, 23.96], [1.78, 12.5, 25.0], [6.38, 7.96, 0.54], [5.41, 10.48, 0.94], [4.58, 8.12, 23.96], [4.51, 12.5, 25.0], [-3.64, 12.82, 2.03], [-3.64, 8.51, 2.88], [-1.81, 10.9, 3.62], [-2.74, 13.34, 4.51], [-2.73, 8.98, 5.34], [-3.62, 11.4, 6.15], [-3.63, 7.04, 7.02], [-1.79, 9.46, 7.85], [-2.69, 11.89, 8.64], [-2.69, 7.53, 9.53], [-3.51, 9.92, 10.34], [-1.83, 12.38, 11.05], [-1.75, 7.94, 12.11], [-3.66, 12.42, 13.41], [-2.74, 9.92, 13.89], [-1.86, 7.59, 14.94], [-1.85, 11.89, 15.78], [-3.64, 9.5, 16.61], [-2.75, 7.08, 17.45], [-2.74, 11.44, 18.28], [-1.83, 9.02, 19.11], [-1.84, 13.39, 19.95], [-3.64, 10.96, 20.82], [-2.73, 8.56, 21.59], [-2.74, 12.9, 22.45], [-1.83, 10.53, 23.42], [-0.0, 6.01, 2.03], [-0.01, 1.7, 2.88], [1.82, 4.09, 3.62], [0.9, 6.53, 4.51], [0.91, 2.17, 5.34], [0.01, 4.59, 6.16], [0.01, 0.23, 7.02], [1.85, 2.65, 7.85], [0.93, 5.09, 8.62], [0.94, 0.74, 9.54], [-0.0, 3.1, 10.3], [1.84, 5.67, 10.97], [1.9, 1.13, 12.11], [-0.03, 5.66, 13.43], [0.78, 3.06, 14.37], [1.78, 0.75, 14.97], [1.8, 5.1, 15.82], [-0.07, 2.68, 16.66], [0.89, 0.25, 17.46], [0.9, 4.64, 18.3], [1.8, 2.22, 19.11], [1.81, 6.59, 19.95], [-0.01, 4.16, 20.83], [0.9, 1.75, 21.6], [0.9, 6.09, 22.45], [1.81, 3.72, 23.42], [-0.91, 12.82, 2.03], [-0.91, 8.51, 2.88], [0.92, 10.9, 3.62], [-0.01, 13.34, 4.51], [0.0, 8.98, 5.34], [-0.89, 11.4, 6.16], [-0.9, 7.04, 7.01], [0.92, 9.48, 7.89], [0.03, 11.88, 8.67], [0.01, 7.56, 9.53], [-0.86, 9.93, 10.51], [0.89, 12.37, 11.08], [0.99, 7.95, 12.14], [-0.95, 12.45, 13.39], [-0.02, 9.93, 13.85], [0.87, 7.59, 14.93], [0.88, 11.89, 15.78], [-0.94, 9.51, 16.54], [-0.02, 7.08, 17.44], [-0.02, 11.44, 18.27], [0.89, 9.03, 19.08], [0.9, 13.38, 19.95], [-0.92, 10.96, 20.82], [-0.0, 8.56, 21.59], [-0.01, 12.9, 22.45], [0.9, 10.53, 23.42], [1.82, 12.81, 2.03], [1.81, 8.51, 2.88], [3.64, 10.9, 3.62], [2.72, 13.34, 4.51], [2.72, 8.98, 5.35], [1.83, 11.4, 6.17], [1.83, 7.05, 7.01], [3.64, 9.48, 7.89], [2.75, 11.88, 8.68], [2.76, 7.59, 9.52], [1.85, 9.94, 10.53], [3.64, 12.34, 11.08], [3.73, 7.96, 12.13], [1.8, 12.44, 13.4], [2.73, 9.93, 13.87], [3.59, 7.58, 14.93], [3.62, 11.91, 15.79], [1.78, 9.52, 16.53], [2.71, 7.08, 17.43], [2.71, 11.44, 18.27], [3.61, 9.02, 19.09], [3.62, 13.39, 19.95], [1.81, 10.96, 20.81], [2.72, 8.56, 21.58], [2.72, 12.9, 22.45], [3.62, 10.53, 23.42], [4.54, 12.82, 2.03], [4.54, 8.51, 2.88], [6.37, 10.9, 3.62], [5.45, 13.34, 4.51], [5.45, 8.98, 5.35], [4.55, 11.4, 6.16], [4.56, 7.04, 7.02], [6.37, 9.46, 7.86], [5.47, 11.89, 8.66], [5.47, 7.54, 9.53], [4.58, 9.92, 10.5], [6.38, 12.32, 11.07], [6.46, 7.98, 12.14], [4.54, 12.45, 13.41], [5.42, 9.93, 13.91], [6.3, 7.55, 14.96], [6.32, 11.93, 15.84], [4.5, 9.51, 16.55], [5.43, 7.06, 17.44], [5.43, 11.45, 18.29], [6.33, 9.02, 19.11], [6.35, 13.39, 19.95], [4.53, 10.97, 20.82], [5.44, 8.56, 21.59], [5.44, 12.9, 22.45], [6.35, 10.53, 23.42], [1.36, 3.67, 12.25]], "top_of_the_easiest_route_A": [[-1.8, 7.96, 0.54], [-2.78, 10.48, 0.94], [-3.6, 8.12, 23.96], [-3.68, 12.5, 25.0], [1.83, 1.16, 0.54], [0.86, 3.67, 0.94], [0.04, 1.31, 23.96], [-0.04, 5.7, 25.0], [0.92, 7.96, 0.54], [-0.05, 10.48, 0.94], [-0.87, 8.12, 23.96], [-0.95, 12.5, 25.0], [3.65, 7.96, 0.54], [2.68, 10.48, 0.94], [1.86, 8.12, 23.96], [1.78, 12.5, 25.0], [6.38, 7.96, 0.54], [5.41, 10.48, 0.94], [4.58, 8.12, 23.96], [4.51, 12.5, 25.0], [-3.66, 12.81, 2.03], [-3.67, 8.5, 2.88], [-1.84, 10.88, 3.61], [-2.77, 13.32, 4.51], [-2.76, 8.95, 5.33], [-3.67, 11.38, 6.14], [-3.67, 7.0, 7.01], [-1.81, 9.43, 7.8], [-2.75, 11.88, 8.62], [-2.75, 7.48, 9.5], [-3.66, 9.85, 10.05], [-1.91, 12.28, 11.07], [-1.88, 7.98, 12.12], [-3.67, 12.56, 13.47], [-2.53, 9.95, 14.23], [-1.77, 7.59, 14.98], [-1.79, 11.94, 15.83], [-3.62, 9.53, 16.6], [-2.7, 7.1, 17.45], [-2.7, 11.47, 18.29], [-1.8, 9.05, 19.11], [-1.8, 13.41, 19.95], [-3.62, 10.98, 20.82], [-2.72, 8.57, 21.59], [-2.72, 12.91, 22.45], [-1.82, 10.53, 23.42], [-0.02, 6.0, 2.03], [-0.03, 1.69, 2.88], [1.8, 4.08, 3.61], [0.87, 6.52, 4.51], [0.86, 2.15, 5.33], [-0.04, 4.57, 6.15], [-0.04, 0.2, 7.02], [1.76, 2.62, 7.79], [0.86, 5.07, 8.64], [0.86, 0.69, 9.53], [-0.01, 3.1, 10.51], [1.74, 5.58, 11.03], [1.78, 1.07, 12.1], [-0.02, 5.67, 13.42], [0.86, 3.14, 14.04], [1.83, 0.81, 14.93], [1.83, 5.14, 15.82], [-0.01, 2.74, 16.55], [0.94, 0.3, 17.43], [0.93, 4.66, 18.29], [1.83, 2.24, 19.1], [1.84, 6.6, 19.95], [0.02, 4.18, 20.82], [0.92, 1.76, 21.59], [0.91, 6.1, 22.45], [1.82, 3.72, 23.42], [-0.93, 12.81, 2.03], [-0.93, 8.5, 2.88], [0.89, 10.89, 3.62], [-0.04, 13.32, 4.51], [-0.02, 8.96, 5.33], [-0.93, 11.38, 6.15], [-0.94, 7.01, 7.01], [0.88, 9.44, 7.89], [-0.03, 11.85, 8.68], [-0.05, 7.53, 9.53], [-0.94, 9.89, 10.46], [0.83, 12.3, 11.09], [0.89, 7.94, 12.13], [-0.95, 12.47, 13.42], [0.07, 9.96, 13.87], [0.92, 7.63, 14.95], [0.93, 11.93, 15.79], [-0.85, 9.53, 16.63], [0.03, 7.1, 17.46], [0.03, 11.47, 18.29], [0.94, 9.05, 19.11], [0.93, 13.41, 19.95], [-0.89, 10.98, 20.82], [0.01, 8.57, 21.59], [0.0, 12.91, 22.45], [0.91, 10.53, 23.42], [1.8, 12.81, 2.03], [1.8, 8.5, 2.88], [3.62, 10.88, 3.62], [2.69, 13.31, 4.51], [2.69, 8.96, 5.35], [1.79, 11.37, 6.17], [1.78, 7.02, 7.02], [3.6, 9.44, 7.91], [2.69, 11.84, 8.68], [2.69, 7.53, 9.55], [1.79, 9.89, 10.52], [3.57, 12.31, 11.08], [3.65, 7.93, 12.13], [1.8, 12.47, 13.41], [2.77, 9.95, 13.82], [3.66, 7.64, 14.96], [3.66, 11.94, 15.78], [1.83, 9.55, 16.55], [2.75, 7.11, 17.45], [2.75, 11.47, 18.27], [3.65, 9.05, 19.09], [3.65, 13.41, 19.95], [1.84, 10.98, 20.82], [2.74, 8.57, 21.59], [2.73, 12.91, 22.45], [3.63, 10.53, 23.42], [4.53, 12.81, 2.03], [4.52, 8.5, 2.89], [6.34, 10.89, 3.62], [5.42, 13.32, 4.51], [5.41, 8.96, 5.36], [4.52, 11.37, 6.17], [4.51, 7.02, 7.03], [6.32, 9.44, 7.9], [5.43, 11.84, 8.68], [5.42, 7.51, 9.56], [4.53, 9.9, 10.52], [6.3, 12.34, 11.08], [6.37, 7.92, 12.12], [4.54, 12.49, 13.41], [5.47, 9.96, 13.84], [6.37, 7.6, 14.94], [6.38, 11.94, 15.8], [4.55, 9.55, 16.54], [5.48, 7.11, 17.44], [5.48, 11.47, 18.28], [6.38, 9.05, 19.09], [6.38, 13.41, 19.95], [4.56, 10.98, 20.81], [5.47, 8.57, 21.59], [5.46, 12.91, 22.45], [6.36, 10.53, 23.42], [2.58, 3.54, 12.28]]}, "run_times": ["search for forms and paths on the learned potential PET-MAD, 50 runs (127 to 151 atoms): 2 to 1,483 s each on 8 vCPUs (AMD EPYC, AMD EPYC 9755, Intel Xeon).", "search for forms and paths on the learned potential PET-MAD, 2 runs (149 to 151 atoms): 2,906 to 5,746 s each on 16 vCPUs (AMD EPYC).", "force constants on the learned potential PET-MAD, from which DFT's optimiser starts, 28 runs (149 to 151 atoms): 33 to 320 s each on 8 vCPUs (AMD EPYC, Intel Xeon).", "r²SCAN relaxations of forms, paths and saddles in the DFT code, 35 runs (149 to 151 atoms): 17 to 293 s each on one H100.", "r²SCAN single point, with a search for lower electronic states, in the DFT code, 27 runs (127 to 151 atoms): 35 to 54 s each on one H100.", "PBEsol stresses of the perfect crystal, for its lattice, in the DFT code (1 atoms): 5 s on 16 vCPUs (AMD EPYC).", "PBEsol single point, with a search for lower electronic states, in the DFT code, 14 runs (127 to 151 atoms): 23 to 35 s each on one H100.", "RPBE stresses of the perfect crystal, for its lattice, in the DFT code (1 atoms): 4 s on 16 vCPUs (AMD EPYC).", "RPBE single point, with a search for lower electronic states, in the DFT code, 14 runs (127 to 151 atoms): 14 to 32 s each on one H100.", "r²SCAN single point, with a search for lower electronic states, in the DFT code, 2 runs (128 to 150 atoms): 265 to 811 s each on 16 vCPUs (AMD EPYC).", "r²SCAN relaxations of forms, paths and saddles in the DFT code, 29 runs (127 to 129 atoms): 43 to 10,840 s each on 8 vCPUs (AMD EPYC, AMD EPYC 9755, Intel Xeon, Intel Xeon 6975P-C).", "PBEsol single point, with a search for lower electronic states, in the DFT code (128 atoms): 26 s on one H200.", "RPBE single point, with a search for lower electronic states, in the DFT code (128 atoms): 15 s on one H200."]}